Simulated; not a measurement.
{"material": "amorphous Y₀.₉Si₀.₁O₁.₃₃N₀.₁₅ on GaN", "family": "amorphous insulators on GaN and silicon carbide", "design": {"channel": "GaN", "host": "Y", "guest": "Si", "share": 0.1, "nitrogen": 0.1}, "what": "one cell of amorphous Y₀.₉Si₀.₁O₁.₃₃N₀.₁₅", "formula": "Y36N6O53Si4", "method": "Quenched from the melt with the learned potential PET-MAD, which also gave the vibrations, and relaxed with its cell in r²SCAN (our DFT code). The gap with vibrations is from one snapshot, so its difference from the gap at rest is noisy. A gap is at Γ. It passes over one filled level for every 20 anions, and up to as many empty ones that are spread over fewer than ten atoms. The optical permittivity is from r²SCAN in VASP.", "check_against_measurements": {"summary": "Barriers for holes were compared with 18 photoemission values from three groups, mostly of simple oxides on GaN. A change of insulator within one group's values was 0.63 eV off, against 1.03 eV for predicting no change, but among the metal oxides alone it was hardly better than predicting no change. Barriers for electrons failed the same check (1.6 eV off, no better than no change), and oxynitrides, the interface's own dipole and the other properties are unchecked.", "properties": {"barrier for holes": {"bar": "missed, with an error in a change of 0.63 eV, where 0.5 was allowed and predicting no change gives 1.03", "least_change_taken_as_resolved": "0.65 eV"}}, "failed": {"barrier for electrons": "an error in a change of 1.63 eV, against a bar of 0.50 and 1.60 for predicting no change"}}, "known_limit": "Against 12 measured cases on GaN and SiC, ten of this method's conduction edges were within about 0.8 eV, as often high as low. MgO's was about 3 eV too low, and that of an oxide of Al and Ti 1.5 eV too high. So a change in the barrier for electrons between insulators was no better than predicting none.", "caveats": ["By our own rule, a cell is partly crystallised if its cations' strongest Bragg peak is over half a perfect crystal's. Glassy ones have 0.15 to 0.4 of it, and some lie between.", "The hybrid's gaps of these glasses can miss those of real films by about 2 eV either way. Silica's is 9.9 eV against a measured 8.9 (Afanas'ev and Stesmans, 2000), and MgO's barriers on GaN are 2.3 eV for holes and 0.1 for electrons, against a measured 1.2 and 2.8 (Supardan and colleagues, 2019)."], "quench_ps": 13.8, "partly_crystallised": false, "density_g_cm3": 4.748, "optical_permittivity_zz": 3.81, "gap_ev": {"r2scan": 3.183, "hse06": 4.013, "dielectric_dependent_pbe0": 4.837, "dielectric_dependent_pbe0_with_vibrations": 4.897}, "cations": {"Si": {"anions_around": 4.0, "median_bond_angstrom": 1.655}, "Y": {"anions_around": 6.056, "median_bond_angstrom": 2.303}}, "largest_force_left_ev_angstrom": 0.033, "structure_from_learned_potential": {"lattice_angstrom": [[11.408, 0.0, 0.0], [0.0, 11.408, 0.0], [0.0, 0.0, 11.408]], "sites_fractional": [["Si", 0.4377, 0.6368, 0.5271], ["O", 0.9192, 0.2694, 0.9429], ["N", 0.8447, 0.7954, 0.9449], ["Y", 0.5723, 0.251, 0.7317], ["Y", 0.5908, 0.2206, 0.2671], ["Y", 0.5432, 0.8672, 0.2697], ["Y", 0.1463, 0.3656, 0.7706], ["Y", 0.4641, 0.5515, 0.2788], ["O", 0.5947, 0.4139, 0.2832], ["O", 0.9615, 0.8569, 0.1522], ["O", 0.7687, 0.8784, 0.4866], ["Y", 0.673, 0.4176, 0.4528], ["O", 0.2975, 0.6651, 0.5327], ["Y", 0.7256, 0.7099, 0.0902], ["O", 0.587, 0.6416, 0.9525], ["Y", 0.8477, 0.3825, 0.6994], ["Y", 0.2717, 0.8317, 0.4314], ["N", 0.4374, 0.1794, 0.8533], ["Y", 0.4949, 0.0343, 0.9687], ["Y", 0.9461, 0.4654, 0.0213], ["O", 0.0106, 0.5944, 0.4036], ["O", 0.3443, 0.9276, 0.6099], ["Y", 0.0758, 0.1762, 0.0485], ["O", 0.2878, 0.4368, 0.872], ["Y", 0.9202, 0.2481, 0.3138], ["Y", 0.1663, 0.3999, 0.2183], ["O", 0.7716, 0.5953, 0.4519], ["O", 0.2438, 0.2721, 0.1018], ["Y", 0.0759, 0.9748, 0.2876], ["Y", 0.2138, 0.5966, 0.9349], ["Si", 0.9029, 0.5388, 0.476], ["O", 0.7295, 0.2338, 0.4102], ["Y", 0.3973, 0.8133, 0.7636], ["O", 0.3676, 0.7164, 0.9772], ["Y", 0.8974, 0.6594, 0.7985], ["Y", 0.7287, 0.9052, 0.8194], ["O", 0.2901, 0.4925, 0.3222], ["Y", 0.1266, 0.8737, 0.8023], ["O", 0.263, 0.0175, 0.3758], ["N", 0.1292, 0.2751, 0.3712], ["Y", 0.7261, 0.2574, 0.9678], ["O", 0.1106, 0.5536, 0.1005], ["O", 0.9971, 0.2666, 0.6685], ["O", 0.0046, 0.7714, 0.6881], ["O", 0.8256, 0.0053, 0.688], ["Y", 0.8078, 0.0208, 0.1144], ["Y", 0.2843, 0.1002, 0.7697], ["O", 0.9916, 0.3407, 0.1576], ["O", 0.7301, 0.7168, 0.7236], ["N", 0.2945, 0.9404, 0.8817], ["O", 0.1806, 0.0328, 0.1345], ["O", 0.2847, 0.2035, 0.5969], ["Y", 0.3243, 0.1335, 0.2194], ["O", 0.5017, 0.6591, 0.6565], ["O", 0.6613, 0.4163, 0.647], ["Y", 0.2972, 0.369, 0.4684], ["Y", 0.4075, 0.3313, 0.9832], ["O", 0.4844, 0.1936, 0.107], ["O", 0.5474, 0.8966, 0.8405], ["O", 0.7475, 0.2001, 0.1544], ["O", 0.084, 0.8386, 0.4456], ["N", 0.4946, 0.7318, 0.4247], ["O", 0.8035, 0.4974, 0.8556], ["O", 0.9618, 0.0996, 0.195], ["O", 0.5831, 0.3781, 0.8943], ["O", 0.7024, 0.0593, 0.9533], ["Y", 0.672, 0.733, 0.5382], ["O", 0.7591, 0.2287, 0.7737], ["Y", 0.9495, 0.9088, 0.5623], ["Si", 0.9668, 0.8519, 0.0072], ["O", 0.1878, 0.4498, 0.6086], ["Y", 0.6199, 0.5461, 0.7942], ["N", 0.5328, 0.6995, 0.165], ["Y", 0.0996, 0.1684, 0.5321], ["O", 0.4696, 0.5006, 0.4877], ["O", 0.5691, 0.0371, 0.3708], ["O", 0.5696, 0.1126, 0.6061], ["Y", 0.2691, 0.871, 0.0717], ["O", 0.708, 0.8787, 0.1821], ["O", 0.954, 0.0727, 0.4409], ["Y", 0.7192, 0.0658, 0.5033], ["O", 0.9793, 0.9888, 0.9531], ["O", 0.0894, 0.782, 0.9749], ["O", 0.1376, 0.1893, 0.8599], ["O", 0.4218, 0.9607, 0.1456], ["Y", 0.4147, 0.0813, 0.4983], ["O", 0.0782, 0.0206, 0.6799], ["O", 0.8722, 0.6004, 0.1376], ["Si", 0.4744, 0.6441, 0.0426], ["O", 0.4153, 0.5163, 0.0767], ["O", 0.1949, 0.7967, 0.2411], ["Y", 0.035, 0.6798, 0.2279], ["O", 0.9312, 0.5525, 0.6179], ["O", 0.0469, 0.5176, 0.8504], ["Y", 0.1273, 0.6281, 0.6086], ["O", 0.4134, 0.2331, 0.3697], ["O", 0.2225, 0.7066, 0.7676], ["Y", 0.9426, 0.1273, 0.7922], ["O", 0.8754, 0.4005, 0.4581]]}, "structure_after_r2scan": {"lattice_angstrom": [[11.463, 0.145, 0.137], [0.145, 11.471, 0.008], [0.137, 0.008, 11.295]], "sites_fractional": [["Si", 0.4438, 0.6382, 0.5288], ["O", 0.9175, 0.265, 0.9468], ["N", 0.8434, 0.7971, 0.9443], ["Y", 0.5747, 0.2536, 0.7318], ["Y", 0.5875, 0.2192, 0.2688], ["Y", 0.5415, 0.8681, 0.271], ["Y", 0.1509, 0.3642, 0.761], ["Y", 0.4616, 0.5509, 0.2778], ["O", 0.5924, 0.4115, 0.2796], ["O", 0.9513, 0.859, 0.154], ["O", 0.7756, 0.8779, 0.487], ["Y", 0.6737, 0.4202, 0.4472], ["O", 0.3049, 0.6685, 0.5348], ["Y", 0.7205, 0.712, 0.0848], ["O", 0.5894, 0.6391, 0.952], ["Y", 0.8522, 0.3816, 0.6829], ["Y", 0.2756, 0.8355, 0.4384], ["N", 0.4407, 0.1781, 0.8569], ["Y", 0.4988, 0.0371, 0.9757], ["Y", 0.9468, 0.4601, 0.0171], ["O", 0.0051, 0.5814, 0.3781], ["O", 0.3501, 0.931, 0.6139], ["Y", 0.0749, 0.1777, 0.0505], ["O", 0.2863, 0.432, 0.8697], ["Y", 0.9276, 0.2463, 0.3224], ["Y", 0.1595, 0.4031, 0.2229], ["O", 0.772, 0.5951, 0.4447], ["O", 0.2394, 0.2734, 0.1045], ["Y", 0.0699, 0.9703, 0.2838], ["Y", 0.2128, 0.595, 0.9281], ["Si", 0.9042, 0.539, 0.468], ["O", 0.732, 0.2333, 0.4091], ["Y", 0.4001, 0.8134, 0.7709], ["O", 0.3666, 0.7126, 0.971], ["Y", 0.8955, 0.6561, 0.7989], ["Y", 0.7293, 0.9069, 0.8177], ["O", 0.2903, 0.4892, 0.3191], ["Y", 0.1267, 0.8765, 0.8087], ["O", 0.2475, 0.0241, 0.3925], ["N", 0.1293, 0.2754, 0.3735], ["Y", 0.726, 0.2616, 0.9637], ["O", 0.109, 0.5481, 0.0938], ["O", 0.004, 0.2641, 0.6637], ["O", 0.0013, 0.7756, 0.7033], ["O", 0.826, 0.009, 0.6866], ["Y", 0.8056, 0.0238, 0.1103], ["Y", 0.289, 0.1009, 0.7774], ["O", 0.9895, 0.3398, 0.1612], ["O", 0.7308, 0.7165, 0.723], ["N", 0.2924, 0.9407, 0.8878], ["O", 0.1787, 0.0337, 0.139], ["O", 0.286, 0.21, 0.6053], ["Y", 0.3156, 0.1375, 0.2263], ["O", 0.5053, 0.6573, 0.6589], ["O", 0.6609, 0.4148, 0.6419], ["Y", 0.2958, 0.3723, 0.4699], ["Y", 0.4047, 0.3314, 0.9857], ["O", 0.4769, 0.193, 0.1137], ["O", 0.5486, 0.8965, 0.8458], ["O", 0.7374, 0.1976, 0.1472], ["O", 0.0979, 0.8109, 0.4787], ["N", 0.5015, 0.7336, 0.4272], ["O", 0.8049, 0.4906, 0.8482], ["O", 0.9566, 0.0996, 0.1963], ["O", 0.5799, 0.3785, 0.8919], ["O", 0.7022, 0.0627, 0.9475], ["Y", 0.6762, 0.7353, 0.5375], ["O", 0.764, 0.2333, 0.7674], ["Y", 0.9526, 0.9069, 0.5695], ["Si", 0.9626, 0.8511, 0.0075], ["O", 0.1887, 0.4614, 0.6052], ["Y", 0.6234, 0.5439, 0.7913], ["N", 0.522, 0.7042, 0.1634], ["Y", 0.1162, 0.1519, 0.5254], ["O", 0.4717, 0.5022, 0.4855], ["O", 0.5712, 0.0357, 0.3743], ["O", 0.571, 0.1147, 0.6073], ["Y", 0.273, 0.8701, 0.0762], ["O", 0.6988, 0.8833, 0.1704], ["O", 0.9643, 0.0642, 0.4409], ["Y", 0.7218, 0.0649, 0.5033], ["O", 0.9784, 0.9862, 0.9526], ["O", 0.0876, 0.779, 0.9834], ["O", 0.1372, 0.1906, 0.861], ["O", 0.4157, 0.9629, 0.155], ["Y", 0.419, 0.0824, 0.504], ["O", 0.0789, 0.0175, 0.6819], ["O", 0.8696, 0.6011, 0.1251], ["Si", 0.4731, 0.6434, 0.0401], ["O", 0.4188, 0.5159, 0.0751], ["O", 0.1831, 0.8025, 0.2447], ["Y", 0.0312, 0.6789, 0.2115], ["O", 0.9347, 0.5617, 0.608], ["O", 0.0482, 0.5169, 0.8467], ["Y", 0.1283, 0.6429, 0.6059], ["O", 0.4109, 0.2298, 0.3737], ["O", 0.2242, 0.7118, 0.7668], ["Y", 0.9443, 0.1302, 0.7903], ["O", 0.8746, 0.4001, 0.4647]]}, "run_times": ["r²SCAN and HSE06 on the channel's crystal in our DFT code (4 atoms): 11 s on 16 vCPUs (Intel Xeon).", "melt, quench and vibrations of the glass with PET-MAD, 6 runs (99 atoms): 2,158 to 2,741 s each on 4 vCPUs (AMD EPYC).", "r²SCAN relaxation of the glass in our DFT code, 6 runs (99 atoms): 175 to 504 s each on 16 vCPUs (AMD EPYC, Intel Xeon).", "levels of the glass in our DFT code, once with HSE06 and twice with dielectric-dependent PBE0, 6 runs (99 atoms): 181 to 263 s each on 16 vCPUs (AMD EPYC).", "melt and quench of the insulator on the channel with PET-MAD, 10 runs (283 atoms): 1,406 to 5,101 s each on 16 vCPUs (AMD EPYC).", "r²SCAN relaxation of the stack in our DFT code, 10 runs (373 atoms): 335 to 812 s each on 16 vCPUs (AMD EPYC, Intel Xeon)."]}